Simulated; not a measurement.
{"series": "Ions by the loss of NCO from AlHₙ(NCO), in the gas", "what_changes": "the number of H ligands, n", "about": "These values are gathered from the members' own records, and the series may have further members that aren't given here. A pair of members is compared in the methods that have both. The methods disagree on it if two put it in opposite orders, each by more than any stated margin, and it's otherwise too close to tell if one is within that margin. Signs are counted likewise. A percentage is null where the mean size is within the margin. Agreement between methods doesn't show that they're right.", "quantities": [{"quantity": "the threshold at 0 K of dissociative attachment, with the electron on what is lost, in eV", "methods_and_checks": ["A threshold is the least energy that an electron has to bring for the parts at rest, with no barrier or resonance calculated, and a negative one means that the step gives out energy. Single points in PySCF, in a triple-zeta basis with diffuse functions (quadruple zeta for CCSD(T)), on ωB97X-D3(BJ) structures, with a shared spin–orbit shift and, unless the value is vertical, zero-point energy. A member may never have been made. Each ion has the lowest form that any start reached. Other isomers weren't searched for, and may lie lower. Thresholds of attachment aren't checked against measurements."], "members": [{"member": "e⁻ + Al(NCO) → Al + NCO⁻", "ωB97M-V": 1.86, "PBE0-D3(BJ)": 1.77, "r²SCAN-D4": 1.79, "B2GP-PLYP-D3(BJ)": 1.79, "CCSD(T)": 1.71}, {"member": "e⁻ + AlH(NCO) → AlH + NCO⁻", "ωB97M-V": 0.16, "PBE0-D3(BJ)": 0.5, "r²SCAN-D4": 0.71, "B2GP-PLYP-D3(BJ)": 0.37, "CCSD(T)": 0.2}, {"member": "e⁻ + AlH2(NCO) → AlH2 + NCO⁻", "ωB97M-V": 1.9, "PBE0-D3(BJ)": 1.78, "r²SCAN-D4": 1.8, "B2GP-PLYP-D3(BJ)": 1.85, "CCSD(T)": 1.78}], "agreement": {"margin": 0.05, "all methods": {"on_each_member's_sign": {"agree": 3, "disagree": 0}, "on_each_pair's_order": {"agree": 2, "disagree": 0, "too_close_to_tell": 1}}, "PBE0-D3(BJ) against ωB97M-V": {"on_each_member's_sign": {"agree": 3, "disagree": 0}, "on_each_pair's_order": {"agree": 2, "disagree": 0, "too_close_to_tell": 1}, "mean_difference": 0.0433, "mean_absolute_difference_as_percent_of_the_mean_size": 14.0, "mean_absolute_difference_in_changes_between_members_as_percent_of_their_mean_size": 26.4}, "r²SCAN-D4 against ωB97M-V": {"on_each_member's_sign": {"agree": 3, "disagree": 0}, "on_each_pair's_order": {"agree": 2, "disagree": 0, "too_close_to_tell": 1}, "mean_difference": 0.127, "mean_absolute_difference_as_percent_of_the_mean_size": 18.4, "mean_absolute_difference_in_changes_between_members_as_percent_of_their_mean_size": 37.4}, "B2GP-PLYP-D3(BJ) against ωB97M-V": {"on_each_member's_sign": {"agree": 3, "disagree": 0}, "on_each_pair's_order": {"agree": 2, "disagree": 0, "too_close_to_tell": 1}, "mean_difference": 0.03, "mean_absolute_difference_as_percent_of_the_mean_size": 8.4, "mean_absolute_difference_in_changes_between_members_as_percent_of_their_mean_size": 16.1}, "CCSD(T) against ωB97M-V": {"on_each_member's_sign": {"agree": 3, "disagree": 0}, "on_each_pair's_order": {"agree": 2, "disagree": 0, "too_close_to_tell": 1}, "mean_difference": -0.0767, "mean_absolute_difference_as_percent_of_the_mean_size": 7.9, "mean_absolute_difference_in_changes_between_members_as_percent_of_their_mean_size": 10.9}}}, {"quantity": "the threshold at 0 K of dissociative ionisation, in eV", "methods_and_checks": ["A threshold is the least energy that an electron has to bring for the parts at rest, with no barrier or resonance calculated, and a negative one means that the step gives out energy. Single points in PySCF, in a triple-zeta basis with diffuse functions (quadruple zeta for CCSD(T)), on ωB97X-D3(BJ) structures, with a shared spin–orbit shift and, unless the value is vertical, zero-point energy. A member may never have been made. Each ion has the lowest form that any start reached. Other isomers weren't searched for, and may lie lower. The check that follows covers only the members that are marked as within it. On 16 measured thresholds of dissociative ionisation (of halomethanes, three hydrides and three carbonyls), ωB97M-V is off by a mean of 0.25 eV (2.1%), which passes the limit of 3% that was set beforehand, as do its trends."], "members": [{"member": "e⁻ + Al(NCO) → Al⁺ + NCO + 2 e⁻", "ωB97M-V": 11.0, "PBE0-D3(BJ)": 11.27, "r²SCAN-D4": 11.3, "B2GP-PLYP-D3(BJ)": 11.26, "CCSD(T)": 11.26}, {"member": "e⁻ + AlH(NCO) → AlH⁺ + NCO + 2 e⁻", "ωB97M-V": 11.84, "PBE0-D3(BJ)": 12.04, "r²SCAN-D4": 12.07, "B2GP-PLYP-D3(BJ)": 12.07, "CCSD(T)": 12.07}, {"member": "e⁻ + AlH2(NCO) → AlH2⁺ + NCO + 2 e⁻", "ωB97M-V": 12.35, "PBE0-D3(BJ)": 12.41, "r²SCAN-D4": 12.44, "B2GP-PLYP-D3(BJ)": 12.5, "CCSD(T)": 12.46}], "agreement": {"margin": 0.05, "all methods": {"on_each_member's_sign": {"agree": 3, "disagree": 0}, "on_each_pair's_order": {"agree": 3, "disagree": 0}}, "PBE0-D3(BJ) against ωB97M-V": {"on_each_member's_sign": {"agree": 3, "disagree": 0}, "on_each_pair's_order": {"agree": 3, "disagree": 0}, "mean_difference": 0.177, "mean_absolute_difference_as_percent_of_the_mean_size": 1.5, "mean_absolute_difference_in_changes_between_members_as_percent_of_their_mean_size": 15.6}, "r²SCAN-D4 against ωB97M-V": {"on_each_member's_sign": {"agree": 3, "disagree": 0}, "on_each_pair's_order": {"agree": 3, "disagree": 0}, "mean_difference": 0.207, "mean_absolute_difference_as_percent_of_the_mean_size": 1.8, "mean_absolute_difference_in_changes_between_members_as_percent_of_their_mean_size": 15.6}, "B2GP-PLYP-D3(BJ) against ωB97M-V": {"on_each_member's_sign": {"agree": 3, "disagree": 0}, "on_each_pair's_order": {"agree": 3, "disagree": 0}, "mean_difference": 0.213, "mean_absolute_difference_as_percent_of_the_mean_size": 1.8, "mean_absolute_difference_in_changes_between_members_as_percent_of_their_mean_size": 8.1}, "CCSD(T) against ωB97M-V": {"on_each_member's_sign": {"agree": 3, "disagree": 0}, "on_each_pair's_order": {"agree": 3, "disagree": 0}, "mean_difference": 0.2, "mean_absolute_difference_as_percent_of_the_mean_size": 1.7, "mean_absolute_difference_in_changes_between_members_as_percent_of_their_mean_size": 11.1}}}, {"quantity": "the threshold at 0 K of dissociative attachment, with the electron on what remains, in eV", "methods_and_checks": ["A threshold is the least energy that an electron has to bring for the parts at rest, with no barrier or resonance calculated, and a negative one means that the step gives out energy. Single points in PySCF, in a triple-zeta basis with diffuse functions (quadruple zeta for CCSD(T)), on ωB97X-D3(BJ) structures, with a shared spin–orbit shift and, unless the value is vertical, zero-point energy. A member may never have been made. Each ion has the lowest form that any start reached. Other isomers weren't searched for, and may lie lower. Thresholds of attachment aren't checked against measurements."], "members": [{"member": "e⁻ + Al(NCO) → Al⁻ + NCO", "ωB97M-V": 5.03, "PBE0-D3(BJ)": 4.68, "r²SCAN-D4": 4.56, "B2GP-PLYP-D3(BJ)": 5.08, "CCSD(T)": 4.86}, {"member": "e⁻ + AlH(NCO) → AlH⁻ + NCO", "ωB97M-V": 3.59, "PBE0-D3(BJ)": 3.59, "r²SCAN-D4": 3.63, "B2GP-PLYP-D3(BJ)": 3.85, "CCSD(T)": 3.58}, {"member": "e⁻ + AlH2(NCO) → AlH2⁻ + NCO", "ωB97M-V": 4.27, "PBE0-D3(BJ)": 4.2, "r²SCAN-D4": 4.22, "B2GP-PLYP-D3(BJ)": 4.51, "CCSD(T)": 4.25}], "agreement": {"margin": 0.05, "all methods": {"on_each_member's_sign": {"agree": 3, "disagree": 0}, "on_each_pair's_order": {"agree": 3, "disagree": 0}}, "PBE0-D3(BJ) against ωB97M-V": {"on_each_member's_sign": {"agree": 3, "disagree": 0}, "on_each_pair's_order": {"agree": 3, "disagree": 0}, "mean_difference": -0.14, "mean_absolute_difference_as_percent_of_the_mean_size": 3.3, "mean_absolute_difference_in_changes_between_members_as_percent_of_their_mean_size": 24.3}, "r²SCAN-D4 against ωB97M-V": {"on_each_member's_sign": {"agree": 3, "disagree": 0}, "on_each_pair's_order": {"agree": 3, "disagree": 0}, "mean_difference": -0.16, "mean_absolute_difference_as_percent_of_the_mean_size": 4.3, "mean_absolute_difference_in_changes_between_members_as_percent_of_their_mean_size": 35.4}, "B2GP-PLYP-D3(BJ) against ωB97M-V": {"on_each_member's_sign": {"agree": 3, "disagree": 0}, "on_each_pair's_order": {"agree": 3, "disagree": 0}, "mean_difference": 0.183, "mean_absolute_difference_as_percent_of_the_mean_size": 4.3, "mean_absolute_difference_in_changes_between_members_as_percent_of_their_mean_size": 14.6}, "CCSD(T) against ωB97M-V": {"on_each_member's_sign": {"agree": 3, "disagree": 0}, "on_each_pair's_order": {"agree": 3, "disagree": 0}, "mean_difference": -0.0667, "mean_absolute_difference_as_percent_of_the_mean_size": 1.6, "mean_absolute_difference_in_changes_between_members_as_percent_of_their_mean_size": 11.1}}}]}